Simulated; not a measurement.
{"formula": "C16H16N2O4Se", "space_group": "C2/c", "property": "band gap", "method": {"name": "HSE06, without phonons or spin–orbit coupling, but for the values that name the coupling", "program": "dft", "known_error": "In our tests on 150 semiconductors to which it gave 1 to 4 eV, HSE06 missed the measured gap by 0.3 eV on average, and was up to about 1 eV too narrow in ionic ones."}, "notes": ["Coordinates of k are in the reciprocal axes of the conventional cell."], "values": {"band_gap_eV": 2.76, "gap_type": "direct", "valence_top_at": "zone-boundary point k = (1, 0, 0)", "conduction_bottom_at": "zone-boundary point k = (1, 0, 0)", "least_direct_gap_eV": 2.76, "band_gap_with_spin_orbit_eV": 2.76}, "structure": {"cell": {"a": 15.914, "b": 10.228, "c": 9.048, "beta": 93.73}, "sites": [["C", "8f", 0.0218, 0.0459, 0.4655], ["C", "8f", 0.0729, 0.4409, 0.6694], ["C", "8f", 0.0869, 0.0202, 0.364], ["C", "8f", 0.114, 0.1059, 0.8291], ["C", "8f", 0.1242, 0.1254, 0.2937], ["C", "8f", 0.1336, 0.5007, 0.0668], ["C", "8f", 0.174, 0.1204, 0.7269], ["C", "8f", 0.184, 0.1019, 0.1925], ["H", "8f", 0.0083, 0.1488, 0.4824], ["H", "8f", 0.0338, 0.3691, 0.6073], ["H", "8f", 0.09, 0.1921, 0.8816], ["H", "8f", 0.1079, 0.392, 0.7613], ["H", "8f", 0.1066, 0.225, 0.3182], ["H", "8f", 0.1953, 0.2162, 0.6938], ["H", "8f", 0.2124, 0.1812, 0.1337], ["H", "8f", 0.2295, 0.4503, 0.4482], ["O", "8f", 0.1331, 0.3854, 0.0299], ["O", "8f", 0.1865, 0.4113, 0.5242], ["N", "8f", 0.2087, 0.0187, 0.6599], ["Se", "4e", 0, 0.4277, 0.25]], "relaxed_in": "r²SCAN+rVV10", "starting_structure": "a measured one from the Crystallography Open Database"}, "ground_state": {"method": "r²SCAN+rVV10", "program": "dft", "energy_above_hull_meV_per_atom": 200, "band_gap_eV": 1.9, "magnetic_order": "none"}, "notes_on_the_results": {"notes": ["Spin–orbit coupling doesn't change the gap in r²SCAN on this structure, and so is taken not to change HSE06's.", "The remaining notes are on the crystal's structure and ground state.", "Its volume ends 7% smaller than in the measured structure from which it began. The calculation leaves out thermal and zero-point expansion."]}, "run_times": {"this_property": ["HSE06 single point with band energies (78 atoms, 18 k-points, bands at 4 k-points): 80 s on 32 vCPUs (Intel Xeon).", "r²SCAN single point, 2 runs (78 atoms): 27 s (18 k-points) and 33 s (60 k-points) on 16 vCPUs (Intel Xeon).", "r²SCAN single point with band energies, 2 runs (78 atoms, 18 k-points): 16 s (bands at 5 k-points) and 80 s (bands at 52 k-points) on 16 vCPUs (Intel Xeon).", "r²SCAN+SOC single point with band energies (78 atoms, 18 k-points, with a search for the band edges over many further k-points): 51 s on 16 vCPUs (Intel Xeon).", "Together these used 98 vCPU-minutes.", "Of these, the runs added for a study of the band edges with spin–orbit coupling (methods run: r²SCAN, r²SCAN+SOC) used 55 vCPU-minutes.", "A calculation may also rest on runs that weren't added for it."]}}